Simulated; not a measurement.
{"formula": "KHgSbTe3", "space_group": "Cmc2_1", "property": "relaxed structure and formation energy", "method": {"name": "r²SCAN+rVV10", "program": "dft"}, "notes": ["A learned potential took the relaxation's first steps, and DFT finished it. No distortion of lower symmetry was looked for, except any that an order of spins or orbitals brings, so the crystal may be unstable against one.", "The values with spin–orbit coupling rest on a further run, with no atom moved. All the others leave it out.", "The hull is built from a list of measured and predicted phases of these elements, in the same method. Most of those were relaxed by a learned potential and then loosely by DFT, which in a few left the potential's cell as it was.", "A label such as Te1 counts that element's sites, in the structure's order.", "Our list of phases has no other structure of this formula, so none was compared.", "Without spin–orbit coupling, a narrow gap in r²SCAN+rVV10 of a compound of Sb, Te, Hg or Tl can be too wide as well as too narrow."], "caution": "Some of these results are doubtful; see the notes after them.", "structure": {"cell": {"a": 4.489, "b": 15.147, "c": 11.757}, "sites": [["K", "4a", 0, 0.2466, 0], ["Hg", "4a", 0, 0.4489, 0.4916], ["Sb", "4a", 0, 0.0086, 0.7387], ["Te", "4a", 0, 0.0707, 0.5038], ["Te", "4a", 0, 0.356, 0.2871], ["Te", "4a", 0, 0.3672, 0.7064]], "relaxed_in": "r²SCAN+rVV10", "before_relaxation": {"source": "a calculated one, made by putting other elements into a structure from the Materials Project or the Crystallography Open Database and relaxing it with the learned potential PET-OMat", "space_group": "Cmc2_1", "cell": {"a": 4.535, "b": 15.731, "c": 11.938}, "sites": [["K", "4a", 0, 0.2479, 0], ["Hg", "4a", 0, 0.4506, 0.4926], ["Sb", "4a", 0, 0.0074, 0.739], ["Te", "4a", 0, 0.0692, 0.5038], ["Te", "4a", 0, 0.3609, 0.288], ["Te", "4a", 0, 0.3715, 0.7069]]}}, "values": {"formation_energy_eV_per_atom": -0.464, "energy_above_hull_meV_per_atom": 0, "cohesive_energy_eV_per_atom": 2.46, "band_gap_eV": 0.31, "gap_is_direct": false, "least_direct_gap_eV": 0.68, "density_g_per_cm3": 6.18, "volume_Å3_per_atom": 33.31, "magnetic_order": "none", "formation_energy_with_spin_orbit_eV_per_atom": -0.465, "band_gap_with_spin_orbit_eV": 0.26, "least_direct_gap_with_spin_orbit_eV": 0.63, "dimensions_of_bonding": 3, "is_polar": true, "nearest_neighbours_Å": {"Hg–Te": 2.79, "Sb–Te": 2.92, "K–Te": 3.56}, "neighbours": {"K": "8 Te at 3.56 to 3.91 Å and 2 Hg at 3.72 Å", "Hg": "4 Te (1 at 2.79, 1 at 2.81 and 2 at 2.91 Å) [HgTe₄ tetrahedron, angles 101 to 124°]", "Sb": "6 Te at 2.92 to 3.34 Å [SbTe₆ octahedron, uneven bonds, angles 82 to 96°]", "Te1": "2 Hg at 2.91 Å, 2 Sb at 2.92 and 3.34 Å and 2 K at 3.56 Å", "Te2": "1 Hg at 2.79 Å, 2 Sb at 3.09 Å and 3 K (2 at 3.70 and 1 at 3.76 Å)", "Te3": "1 Hg at 2.81 Å, 2 Sb at 3.13 Å and 3 K (2 at 3.73 and 1 at 3.91 Å)"}, "shortest_distances_of_other_pairs_Å": {"Hg–Sb": 3.78}, "lowest_mixture_of_other_formulas": [{"formula": "K2Hg3Te4", "space_group": "Pbcn", "share_of_atoms": 0.5, "formation_energy_eV_per_atom": -0.582, "structure_is_by_analogy": true}, {"formula": "Sb2Te3", "space_group": "R-3m", "share_of_atoms": 0.278, "formation_energy_eV_per_atom": -0.128, "structure_is_from": "the Materials Project"}, {"formula": "KSbTe2", "space_group": "R-3m", "share_of_atoms": 0.222, "formation_energy_eV_per_atom": -0.611, "structure_is_by_analogy": true}], "energy_above_that_mixture_meV_per_atom": -2}, "notes_on_the_results": {"notes": ["With a gap as narrow as this crystal's, r²SCAN+rVV10 can put the wrong valley lowest, as it does in Ge.", "Through its 4 Te, Hg shares edges with 4 Sb, and corners with 2 Hg (Hg–Te–Hg 101°). Through its 6 Te, Sb shares edges with 4 Hg and 2 Sb, and corners with 2 Sb (Sb–Te–Sb 140°). That count leaves out K.", "The formation energy is relative to bcc K, solid Hg, rhombohedral Sb and trigonal Te.", "No moments survive from a start with parallel spins.", "The band gap is indirect, from a point near k = (0.24, 0, 0) to Γ. The least direct gap lies at a point near k = (0.22, 0, 0). Here k is in the reciprocal axes of the conventional cell."], "on_the_method": {"known_error": "On compounds with a large volume per atom in our tests, it missed measured formation enthalpies by 0.06 eV per atom and volumes by 1.7% on average. Its competing phases and elements may have used any of our builds. Put on one zero, their energies agreed within 0.13 meV per atom in nine of ten, but about one magnetic run in fifty ended in another state."}}, "run_times": {"relaxation_and_ground_state": ["The learned potential PET-MAD, first guess at the structure, which DFT may not use (12 atoms): 8 s on 4 vCPUs (AMD EPYC).", "r²SCAN+rVV10 single point, 5 runs (12 atoms): from 16 s (48 k-points, light settings) to 43 s (120 k-points) on 4 vCPUs (Intel Xeon), summing to 2.6 min.", "r²SCAN+rVV10 single point (12 atoms, 160 k-points): 14 s on 16 vCPUs (Intel Xeon).", "r²SCAN+rVV10 relaxation (12 atoms, 81 k-points, 10 steps): 23 s on 16 vCPUs (Intel Xeon).", "r²SCAN+rVV10 single point with band energies, 3 runs (12 atoms, 81 k-points): from 12 s (bands at 40 k-points) to 21 s (bands at 83 k-points) on 16 vCPUs (Intel Xeon), summing to 48 s.", "r²SCAN+rVV10 single point with band energies (12 atoms, 81 k-points, bands at 10 k-points): 43 s on 4 vCPUs (Intel Xeon).", "r²SCAN+rVV10+SOC single point with band energies (12 atoms, 48 k-points, bands at 13 k-points): 48 s on 16 vCPUs (Intel Xeon).", "Together these used 49 vCPU-minutes."]}}